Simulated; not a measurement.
{"formula": "Hf2TiN3", "space_group": "Immm", "property": "orbital make-up of the electronic states", "method": {"name": "r²SCAN, with Löwdin's projections of the states", "program": "our DFT code", "known_error": "In our tests on 61 crystals, our DFT code and VASP agreed within 0.05 eV on a centre and 1 point on a share nine times in ten, but another choice of orbitals often changes a share by 10 to 60% of itself, and typically moves a centre by 0.1 eV, or by 0.3 for an early metal's d and 0.7 for a metal's p."}, "notes": ["Our DFT code projects the states on free atoms' orbitals, made orthogonal by Löwdin's method, and our own script averages over energy, so counts and shares are approximate.", "A shell's centre is the mean energy of the middle 80% of its filled states, over all its element's atoms, and its marks are the means around their 10% and 90% points. Its count includes its share of the bonds, so a formally empty shell has one too.", "What a shell has below the lowest energy that is counted, as in the 2s bands of N, O and F, is left out, so its count can be short.", "Energies are from the Fermi level, and states are counted down to −12 eV. A shell may have gaps between its marks, so its centre is a mean and needn't be a level. Weight in a distant band can pull a mark far out, and the centre too.", "Densities of states are of both spins, and are converged to about 5%, except beside narrow peaks and in dips. Those at the Fermi level are averaged over about 0.1 eV, so beside a steep edge they take in its tail.", "The rest of the states lies in shells that aren't named, such as most elements' outer s, or in no orbital, as between the atoms. Most metals' empty p shells aren't projected on, so their neighbours' counts and shares take in part of that weight.", "These states are calculated without spin–orbit coupling, which would split Hf 5d."], "caution": "The crystal's structure or ground state is in some doubt; see the notes after the results.", "values": {"filled_shells": {"Hf 5d": {"electrons_per_atom": 2.3, "centre_eV": -5.05, "lower_mark_eV": -7.5, "upper_mark_eV": -0.9}, "Ti 3d": {"electrons_per_atom": 2.6, "centre_eV": -3.13, "lower_mark_eV": -6.5, "upper_mark_eV": -0.3}, "N 2p": {"electrons_per_atom": 4.2, "centre_eV": -5.67, "lower_mark_eV": -7.4, "upper_mark_eV": -3.9}}, "states_at_the_fermi_level_per_eV_per_atom": 0.28, "mean_states_per_eV_per_atom_in_ranges_from_the_fermi_level": {"−1.5 to 0 eV": 0.25, "−0.3 to 0 eV": 0.29, "0 to 0.3 eV": 0.27, "0 to 1.5 eV": 0.43}, "shares_at_the_fermi_level_percent": {"Ti 3d": 52, "Hf 5d": 31, "N 2p": 14, "the rest": 3}, "states_at_the_fermi_level_per_eV_per_atom_of_its_element": {"Hf 5d": 0.25, "Ti 3d": 0.86, "N 2p": 0.078}}, "structure": {"cell": {"a": 3.156, "b": 4.442, "c": 9.452}, "sites": [["Hf", "4i", 0, 0, 0.3369], ["Ti", "2a", 0, 0, 0], ["N", "2d", 0.5, 0, 0.5], ["N", "4j", 0.5, 0, 0.1668]], "relaxed_in": "r²SCAN", "starting_structure": "a calculated one from the Alexandria database"}, "ground_state": {"method": "r²SCAN", "program": "our DFT code", "energy_above_hull_meV_per_atom": 36, "magnetic_order": "antiferromagnetic"}, "notes_on_the_results": {"notes": ["Within 1.5 eV of the Fermi level the density of states, per eV and atom and averaged over about 0.1 eV, is highest (0.56) at +0.85 eV. Within 1.5 eV of the Fermi level it is lowest (0.14) at the lower end of that range.", "The remaining notes are on the crystal's structure and ground state.", "Only some starts reach its moments, and DFT often gives such a metal moments that the real one lacks, so this one's may not be real."]}, "run_times": {"this_property": ["Our DFT code, r²SCAN single point with density of states (12 atoms, 448 k-points, 2,925-point k-mesh for the density of states, spin-polarised): 67 s on 16 vCPUs (AMD EPYC)."]}}